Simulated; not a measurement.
{"series": "Responses to fields and strains: GaN with n Zn on cation sites and n Si on cation sites, in a cell of 48 formula units, as a film at -2% strain", "what_changes": "the number n", "about": "These values are gathered from the members' own records, and the series may have further members that aren't given here. A pair of members is compared in the methods that have both. The methods disagree on it if two put it in opposite orders, each by more than any stated margin, and it's otherwise too close to tell if one is within that margin. Signs are counted likewise. A percentage is null where the mean size is within the margin. Agreement between methods doesn't show that they're right.", "quantities": [{"quantity": "the wurtzite phase's static permittivity along c", "methods_and_checks": ["DFT, for one domain at 0 K, from structures that the learned potential PET-MAD proposed. Each functional has its own relaxations. Against measurements, the static permittivity of stress-free cells in r²SCAN+rVV10 had errors of +0 to +1% (2 values) in GaN."], "members": [{"member": "n = 0 (Ga48N48)", "r²SCAN+rVV10": 10.3, "r²SCAN": 10.4, "PBEsol": 10.91, "LDA": 10.45}, {"member": "n = 4 (Ga40Zn4Si4N48)", "r²SCAN+rVV10": 10.65, "r²SCAN": 10.76, "PBEsol": 11.32, "LDA": 10.84}, {"member": "n = 8 (Ga32Zn8Si8N48)", "r²SCAN+rVV10": 10.67, "r²SCAN": 10.79, "PBEsol": 11.35, "LDA": 10.87}], "agreement": {"margin": 0.05, "all methods": {"on_each_member's_sign": {"agree": 3, "disagree": 0}, "on_each_pair's_order": {"agree": 2, "disagree": 0, "too_close_to_tell": 1}}, "r²SCAN against r²SCAN+rVV10": {"on_each_member's_sign": {"agree": 3, "disagree": 0}, "on_each_pair's_order": {"agree": 2, "disagree": 0, "too_close_to_tell": 1}, "mean_difference": 0.11, "mean_absolute_difference_as_percent_of_the_mean_size": 1.0, "mean_absolute_difference_in_changes_between_members_as_percent_of_their_mean_size": 5.4}, "PBEsol against r²SCAN+rVV10": {"on_each_member's_sign": {"agree": 3, "disagree": 0}, "on_each_pair's_order": {"agree": 2, "disagree": 0, "too_close_to_tell": 1}, "mean_difference": 0.653, "mean_absolute_difference_as_percent_of_the_mean_size": 6.2, "mean_absolute_difference_in_changes_between_members_as_percent_of_their_mean_size": 18.9}, "LDA against r²SCAN+rVV10": {"on_each_member's_sign": {"agree": 3, "disagree": 0}, "on_each_pair's_order": {"agree": 2, "disagree": 0, "too_close_to_tell": 1}, "mean_difference": 0.18, "mean_absolute_difference_as_percent_of_the_mean_size": 1.7, "mean_absolute_difference_in_changes_between_members_as_percent_of_their_mean_size": 13.5}}}, {"quantity": "the wurtzite phase's e33, in C/m²", "methods_and_checks": ["DFT, for one domain at 0 K, from structures that the learned potential PET-MAD proposed. Each functional has its own relaxations. This quantity wasn't checked against measurements in GaN."], "members": [{"member": "n = 0 (Ga48N48)", "r²SCAN+rVV10": 0.59, "r²SCAN": 0.52, "PBEsol": 0.55, "LDA": 0.62}, {"member": "n = 4 (Ga40Zn4Si4N48)", "r²SCAN+rVV10": 0.52, "r²SCAN": 0.45, "PBEsol": 0.49, "LDA": 0.57}, {"member": "n = 8 (Ga32Zn8Si8N48)", "r²SCAN+rVV10": 0.52, "r²SCAN": 0.44, "PBEsol": 0.5, "LDA": 0.57}], "agreement": {"margin": 0.015, "all methods": {"on_each_member's_sign": {"agree": 3, "disagree": 0}, "on_each_pair's_order": {"agree": 2, "disagree": 0, "too_close_to_tell": 1}}, "r²SCAN against r²SCAN+rVV10": {"on_each_member's_sign": {"agree": 3, "disagree": 0}, "on_each_pair's_order": {"agree": 2, "disagree": 0, "too_close_to_tell": 1}, "mean_difference": -0.0733, "mean_absolute_difference_as_percent_of_the_mean_size": 13.5, "mean_absolute_difference_in_changes_between_members_as_percent_of_their_mean_size": 14.3}, "PBEsol against r²SCAN+rVV10": {"on_each_member's_sign": {"agree": 3, "disagree": 0}, "on_each_pair's_order": {"agree": 2, "disagree": 0, "too_close_to_tell": 1}, "mean_difference": -0.03, "mean_absolute_difference_as_percent_of_the_mean_size": 5.5, "mean_absolute_difference_in_changes_between_members_as_percent_of_their_mean_size": 28.6}, "LDA against r²SCAN+rVV10": {"on_each_member's_sign": {"agree": 3, "disagree": 0}, "on_each_pair's_order": {"agree": 2, "disagree": 0, "too_close_to_tell": 1}, "mean_difference": 0.0433, "mean_absolute_difference_as_percent_of_the_mean_size": 8.0, "mean_absolute_difference_in_changes_between_members_as_percent_of_their_mean_size": 28.6}}}, {"quantity": "the wurtzite phase's d33 with its plane clamped, in pm/V", "methods_and_checks": ["DFT, for one domain at 0 K, from structures that the learned potential PET-MAD proposed. Each functional has its own relaxations. This quantity wasn't checked against measurements in GaN."], "members": [{"member": "n = 0 (Ga48N48)", "r²SCAN+rVV10": 1.31, "r²SCAN": 1.17, "PBEsol": 1.29, "LDA": 1.35}, {"member": "n = 4 (Ga40Zn4Si4N48)", "r²SCAN+rVV10": 1.19, "r²SCAN": 1.04, "PBEsol": 1.19, "LDA": 1.27}, {"member": "n = 8 (Ga32Zn8Si8N48)", "r²SCAN+rVV10": 1.18, "r²SCAN": 1.02, "PBEsol": 1.2, "LDA": 1.28}], "agreement": {"margin": 0.05, "all methods": {"on_each_member's_sign": {"agree": 3, "disagree": 0}, "on_each_pair's_order": {"agree": 2, "disagree": 0, "too_close_to_tell": 1}}, "r²SCAN against r²SCAN+rVV10": {"on_each_member's_sign": {"agree": 3, "disagree": 0}, "on_each_pair's_order": {"agree": 2, "disagree": 0, "too_close_to_tell": 1}, "mean_difference": -0.15, "mean_absolute_difference_as_percent_of_the_mean_size": 12.2, "mean_absolute_difference_in_changes_between_members_as_percent_of_their_mean_size": 15.4}, "PBEsol against r²SCAN+rVV10": {"on_each_member's_sign": {"agree": 3, "disagree": 0}, "on_each_pair's_order": {"agree": 2, "disagree": 0, "too_close_to_tell": 1}, "mean_difference": 0.0, "mean_absolute_difference_as_percent_of_the_mean_size": 1.1, "mean_absolute_difference_in_changes_between_members_as_percent_of_their_mean_size": 30.8}, "LDA against r²SCAN+rVV10": {"on_each_member's_sign": {"agree": 3, "disagree": 0}, "on_each_pair's_order": {"agree": 2, "disagree": 0, "too_close_to_tell": 1}, "mean_difference": 0.0733, "mean_absolute_difference_as_percent_of_the_mean_size": 6.0, "mean_absolute_difference_in_changes_between_members_as_percent_of_their_mean_size": 46.2}}}, {"quantity": "the wurtzite phase's thickness coupling kt², in %", "methods_and_checks": ["DFT, for one domain at 0 K, from structures that the learned potential PET-MAD proposed. Each functional has its own relaxations. This quantity wasn't checked against measurements in GaN."], "members": [{"member": "n = 0 (Ga48N48)", "r²SCAN+rVV10": 0.8, "r²SCAN": 0.7, "PBEsol": 0.7, "LDA": 0.9}, {"member": "n = 4 (Ga40Zn4Si4N48)", "r²SCAN+rVV10": 0.7, "r²SCAN": 0.5, "PBEsol": 0.6, "LDA": 0.7}, {"member": "n = 8 (Ga32Zn8Si8N48)", "r²SCAN+rVV10": 0.6, "r²SCAN": 0.5, "PBEsol": 0.6, "LDA": 0.8}], "agreement": {"margin": 0.15, "all methods": {"on_each_member's_sign": {"agree": 3, "disagree": 0}, "on_each_pair's_order": {"agree": 0, "disagree": 0, "too_close_to_tell": 3}}, "r²SCAN against r²SCAN+rVV10": {"on_each_member's_sign": {"agree": 3, "disagree": 0}, "on_each_pair's_order": {"agree": 1, "disagree": 0, "too_close_to_tell": 2}, "mean_difference": -0.133, "mean_absolute_difference_as_percent_of_the_mean_size": 19.0, "mean_absolute_difference_in_changes_between_members_as_percent_of_their_mean_size": null}, "PBEsol against r²SCAN+rVV10": {"on_each_member's_sign": {"agree": 3, "disagree": 0}, "on_each_pair's_order": {"agree": 0, "disagree": 0, "too_close_to_tell": 3}, "mean_difference": -0.0667, "mean_absolute_difference_as_percent_of_the_mean_size": 9.5, "mean_absolute_difference_in_changes_between_members_as_percent_of_their_mean_size": null}, "LDA against r²SCAN+rVV10": {"on_each_member's_sign": {"agree": 3, "disagree": 0}, "on_each_pair's_order": {"agree": 0, "disagree": 0, "too_close_to_tell": 3}, "mean_difference": 0.1, "mean_absolute_difference_as_percent_of_the_mean_size": 14.3, "mean_absolute_difference_in_changes_between_members_as_percent_of_their_mean_size": null}}}, {"quantity": "the wurtzite phase's C33, in GPa", "methods_and_checks": ["DFT, for one domain at 0 K, from structures that the learned potential PET-MAD proposed. Each functional has its own relaxations. Against measurements, the stiffness of stress-free cells in r²SCAN+rVV10 had errors of −2 to +5% (5 values) in GaN."], "members": [{"member": "n = 0 (Ga48N48)", "r²SCAN+rVV10": 449.0, "r²SCAN": 443.0, "PBEsol": 425.0, "LDA": 455.0}, {"member": "n = 4 (Ga40Zn4Si4N48)", "r²SCAN+rVV10": 439.0, "r²SCAN": 432.0, "PBEsol": 415.0, "LDA": 446.0}, {"member": "n = 8 (Ga32Zn8Si8N48)", "r²SCAN+rVV10": 438.0, "r²SCAN": 431.0, "PBEsol": 415.0, "LDA": 446.0}], "agreement": {"margin": 1.5, "all methods": {"on_each_member's_sign": {"agree": 3, "disagree": 0}, "on_each_pair's_order": {"agree": 2, "disagree": 0, "too_close_to_tell": 1}}, "r²SCAN against r²SCAN+rVV10": {"on_each_member's_sign": {"agree": 3, "disagree": 0}, "on_each_pair's_order": {"agree": 2, "disagree": 0, "too_close_to_tell": 1}, "mean_difference": -6.67, "mean_absolute_difference_as_percent_of_the_mean_size": 1.5, "mean_absolute_difference_in_changes_between_members_as_percent_of_their_mean_size": 9.1}, "PBEsol against r²SCAN+rVV10": {"on_each_member's_sign": {"agree": 3, "disagree": 0}, "on_each_pair's_order": {"agree": 2, "disagree": 0, "too_close_to_tell": 1}, "mean_difference": -23.7, "mean_absolute_difference_as_percent_of_the_mean_size": 5.4, "mean_absolute_difference_in_changes_between_members_as_percent_of_their_mean_size": 9.1}, "LDA against r²SCAN+rVV10": {"on_each_member's_sign": {"agree": 3, "disagree": 0}, "on_each_pair's_order": {"agree": 2, "disagree": 0, "too_close_to_tell": 1}, "mean_difference": 7.0, "mean_absolute_difference_as_percent_of_the_mean_size": 1.6, "mean_absolute_difference_in_changes_between_members_as_percent_of_their_mean_size": 18.2}}}]}